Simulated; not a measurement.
{"formula": "Ti2VFe", "space_group": "P4/mmm", "property": "magnetic moments under pressure", "method": {"name": "r²SCAN, from cells of slightly less and more volume with the shape and atoms relaxed, at 0 K", "program": "dft", "known_error": "In our tests of r²SCAN on three strongly magnetic metals, the net moment's fall with pressure was within 12% of the measured one in two of them, but three times too small in YFe₂, and in 29 crystals whose d ln m/d ln V was 1 or more, another meta-GGA found no magnetic order in half, and typically differed by a factor of two in the rest."}, "notes": ["The remaining notes are on the crystal's structure and ground state.", "r²SCAN puts the magnetic metals Cr, Fe and Co too low in energy beside many of their compounds, so one that has been made can seem unstable, most of all where that element is among its competing phases.", "r²SCAN can give a metal moments that are too large, or that the real one lacks, and can choose the wrong order."], "structure": {"cell": {"a": 3.03, "c": 6.236}, "sites": [["Ti", "2g", 0, 0, 0.2675], ["V", "1c", 0.5, 0.5, 0], ["Fe", "1d", 0.5, 0.5, 0.5]], "relaxed_in": "r²SCAN", "starting_structure": "a calculated one from the Alexandria database"}, "values": {"log_moment_slope_with_log_volume": 2.32, "hydrostatic_bulk_modulus_GPa": 147}, "ground_state": {"method": "r²SCAN", "program": "dft", "energy_above_hull_meV_per_atom": 18, "magnetic_order": "antiferromagnetic"}, "notes_on_the_results": {"notes": ["With 2% less and more volume (steps of 0.02 in ln V), and the shape and atoms relaxed, in the same magnetic order, the pressure changes by +3.07 and −2.81 GPa, which is a bulk modulus of 147 GPa. Each 1% of volume changes a by 0.35% and c by 0.29%.", "The integral of the spin density's size, which is 0.78 μB per atom, changes by −4.35% when squeezed and by +4.95% when stretched, so d ln m/d ln V is 2.32."]}, "run_times": {"this_property": ["r²SCAN relaxation in a fixed cell, 5 runs (8 atoms, 768 k-points, spin-polarised): from 11 s (2 steps) to 36 s (3 steps) on 16 vCPUs, summing to 2.0 min."]}}